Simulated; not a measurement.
{"formula": "CaCrFeC2", "space_group": "I-4m2", "property": "Bader charges", "method": {"name": "r²SCAN, with Bader's analysis of the density", "program": "our DFT code", "known_error": "In our tests on over 100 crystals, our DFT code's and VASP's mean charges of an element differed by 0.01 e in the median, and by about 0.3 e at most, in perchlorates, where our DFT code's match a calculation with all the electrons."}, "notes": ["A Bader charge is not an oxidation state: in a salt it's usually smaller, and in an alloy it also counts how the atoms share the space.", "Our own script averages the atoms' charges, and gives any maximum of the density on a bond between two like atoms of a non-metal or metalloid to those atoms.", "Electrons between the atoms, as in an electride, count as an atom's unless the density has a maximum there.", "The remaining notes are on the crystal's structure and ground state.", "r²SCAN puts the magnetic metals Cr, Fe and Co too low in energy beside many of their compounds, so one that has been made can seem unstable, most of all where that element is among its competing phases.", "r²SCAN can give a metal moments that are too large, or that the real one lacks, and can choose the wrong order."], "structure": {"cell": {"a": 3.502, "c": 10.18}, "sites": [["Ca", "2a", 0, 0, 0], ["Cr", "2c", 0, 0.5, 0.25], ["Fe", "2d", 0, 0.5, 0.75], ["C", "4e", 0, 0, 0.3354]], "relaxed_in": "r²SCAN", "starting_structure": "a calculated one from the Alexandria database"}, "values": {"mean_charges_e": {"Ca": 1.41, "Cr": 1.05, "Fe": 0.56, "C": -1.51}, "mean_basin_volumes_Å3": {"Ca": 13.4, "Cr": 9.5, "Fe": 10.4, "C": 14.6}}, "ground_state": {"method": "r²SCAN", "program": "our DFT code", "energy_above_hull_meV_per_atom": 130, "magnetic_order": "antiferromagnetic"}, "run_times": {"this_property": ["Our DFT code, r²SCAN single point with Bader charges (10 atoms, 784 k-points, spin-polarised): 42 s on 16 vCPUs (AMD EPYC)."]}}